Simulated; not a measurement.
{"formula": "ScMn2B4", "space_group": "Immm", "property": "electric field gradients and quadrupole couplings", "method": {"name": "r²SCAN", "program": "dft", "known_error": "In our tests on 74 crystals, none a known magnet or with a U, 83 quadrupole couplings lay typically 10% from the measured ones, but small ones can be far off, and in four salts with nearly degenerate d orbitals Fe's Mössbauer splittings were mostly 1.6 to 3 times too large."}, "notes": ["The gradients are for atoms at rest. Vzz is the tensor's principal value of largest size. A coupling is the size of eQVzz/h, for the isotope's tabulated quadrupole moment Q (Stone, IAEA, INDC(NDS)-0833, 2021). A site's number counts its element's sites in the structure's order.", "The gradients are those of the magnetic state, whose order, uneven filling of the orbitals or slight distortion can give a site a gradient or an asymmetry that the structure's symmetry forbids. Where it makes a site's atoms differ, the largest is given. An NQR line leaves out the hyperfine field of that order, which would split it.", "The remaining notes are on the crystal's structure and ground state.", "r²SCAN can give a metal moments that are too large, or that the real one lacks, and can choose the wrong order."], "caution": "Some of these results are doubtful; see the notes after them.", "structure": {"cell": {"a": 3.037, "b": 3.257, "c": 12.985}, "sites": [["Sc", "2a", 0, 0, 0], ["Mn", "4j", 0.5, 0, 0.1882], ["B", "4i", 0, 0, 0.4272], ["B", "4j", 0.5, 0, 0.3555]], "relaxed_in": "r²SCAN", "starting_structure": "a calculated one from the Alexandria database"}, "values": {"sites": {"Sc": {"Vzz_1e21_V_per_m2": -1.11, "asymmetry": 0.35, "isotope": "45Sc", "quadrupole_coupling_size_MHz": 5.91, "highest_NQR_line_MHz": 1.25}, "Mn": {"Vzz_1e21_V_per_m2": -3.44, "asymmetry": 0.95, "isotope": "55Mn", "quadrupole_coupling_size_MHz": 27.5, "highest_NQR_line_MHz": 7.33}, "B1": {"Vzz_1e21_V_per_m2": -0.36, "asymmetry": 0.91, "Vzz_axis": "along a", "isotope": "11B", "quadrupole_coupling_size_MHz": 0.349, "highest_NQR_line_MHz": 0.197}, "B2": {"Vzz_1e21_V_per_m2": 0.5, "asymmetry": 0.28, "Vzz_axis": "along b", "isotope": "11B", "quadrupole_coupling_size_MHz": 0.486, "highest_NQR_line_MHz": 0.246}}}, "ground_state": {"method": "r²SCAN", "program": "dft", "energy_above_hull_meV_per_atom": 64, "magnetic_order": "antiferromagnetic"}, "notes_on_the_results": {"notes": ["By Löwdin's projections, B1's p orbital along the axis of Vzz holds 0.88 electrons, and the two across it 0.91 each on average; B2's p orbital along the axis of Vzz holds 0.92 electrons, and the two across it 0.93 each on average. These counts move charge from anions to cations, so they compare only between sites with like neighbours, and to about 0.03 electron. In our tests an imbalance of under 0.2 electron followed the gradient poorly.", "At Sc and Mn, a coarser mesh of k-points may change the gradient by up to a quarter, or by 0.04 × 10²¹ V/m² where it is small.", "Where the asymmetry is near 1, Vzz's sign and axis say little."]}, "run_times": {"this_property": ["r²SCAN single point with electric field gradients, 2 runs (14 atoms, spin-polarised): 17 s (702 k-points) and 25 s (1,496 k-points) on 16 vCPUs (AMD EPYC).", "r²SCAN single point (14 atoms, 810 k-points, spin-polarised): 28 s on 16 vCPUs (AMD EPYC).", "Together these used 19 vCPU-minutes."]}}